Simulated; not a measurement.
{"step": "Zr(N(CH3)2)4* → Zr(N(CH3)2)3* + N(CH3)2*", "face": "D0₂₃-ZrAl₃(110)", "about": "Part of a network of reactions for the thermal atomic layer deposition of ZrAl3 on itself. The slab was cut from the crystal at rev-vdW-DF2's lattice (a = 4.007, c = 17.296 Å), and is 8.6 Å thick, with its lowest 57% of atoms held and Al outermost. In rev-vdW-DF2 it had the lowest surface energy of 26 endings of 5 low-index faces that aren't polar, each in its smallest cell, at chemical potentials midway between those of the film's equilibria with its two neighbouring solids. In rev-vdW-DF2's tests of this slab with Cl, CO and an adatom, a finer k-mesh than the energies' moved an energy of adsorption by up to 0.03 eV (1.9%), a wider cell (where the site was the same) by 0.01 eV (0.7%), and more held layers by 0.05 eV (3.6%), where the percentages are of those energies' mean size. The film is taken to be this form of the crystal, though it may grow in another, or be amorphous.", "method": "Plane-wave PAW DFT in our DFT code. rev-vdW-DF2 made the structures and vibrations, from starts that learned potentials proposed, and r²SCAN+rVV10, optB88-vdW and RPBE are single points on those structures. optB88-vdW is close kin to rev-vdW-DF2, so their agreement shows little, and RPBE has no dispersion, so it binds large fragments too weakly. A star marks what is adsorbed. Each fragment is alone in its cell on a clean face, where a film that grows is crowded and rough. Energies are electronic, with no zero-point energy unless they say so. The slab is Al110Zr30, with its lowest 80 atoms held, in a cell of 2.45 nm² by 27.5 Å, with a dipole correction. Its k-mesh is 2×2 shifted for structures and 2×2 shifted for energies, which are extrapolated from a Gaussian smearing of 0.2 eV. Each energy had a search for lower electronic states. rev-vdW-DF2's also tested for a magnet, and the other methods have spin only where it found one. Wavenumbers are with the slab held still, so by the reduced mass the stretch of a bond to one of its atoms is too low, by up to about half where that atom is much the lighter. Reactants and products are each at their lowest found, and apart, from runs that aren't among those timed here. For a metal complex that any cycle doses, a whole silane, H2, O2, O3 and N2O, that is only among the forms in which it lands from the gas. Free molecules and solids were relaxed in rev-vdW-DF2 too, in cells and meshes of their own, and each method has one cutoff for them and the slab. Atoms count as bonded within 1.22 times the sum of their covalent radii plus 0.1 Å, and hollows of different stacking aren't told apart.", "search": "The learned potential PET-MAD began 18 scans and 40 guesses with the bonds half made, and refined the lowest, which it also tried at 24 other places. Another learned potential climbed from 32 copies of the lowest tops. DFT tried 2 of the lowest paths, and a lower one may exist. Moves between sites and conformers are taken to be faster than the step. One calculator jumped between all these structures, which is the likely cause of any warning on its trajectory's energy.", "known_errors": ["Against 15 barriers of small molecules on Ru, Rh, Ir and NiAl, derived from measurements (three are those of functionals that match molecular beams, one of them RPBE), the mean absolute error was 0.41 eV (46% of the mean size) in rev-vdW-DF2, 0.50 (55%) in r²SCAN+rVV10, 0.35 (39%) in optB88-vdW and 0.16 (18%) in RPBE. On average rev-vdW-DF2 put the 7 from the gas 0.56 eV (77%) too low, the 5 splittings on the surface 0.29 eV (31%) too low and the 3 recombinations 0.28 eV (22%) too high. In rev-vdW-DF2, 29 differences between them of over 0.2 eV (0.87 on average) were 58% off, and 86% had the right sign. So rev-vdW-DF2 missed our pass mark (0.2 eV and 25%, with differences under 50% off and 85% right in sign). RPBE met it. Trends between faces are barely tested. No measured case had a halogen, a precursor or a large ligand, or was on Mo or a silicide.", "In all 26 whole reactions that were checked against tabulated enthalpies (of metal halides, carbonyls and RuO₄), all four methods put the way from the gaseous precursor to the film too far uphill, by a mean 1.6 to 1.9 eV a molecule (47% to 57% of the mean size). Their spread doesn't show this error, and how it's shared among the steps is unknown.", "A random 162 steps were searched again on PET-MAD alone, about three times as hard and from another seed. In rev-vdW-DF2 its top was over 0.1 eV lower (about 14% of a typical barrier) in 24, and that much higher in 11. Only 10 of the lower ones were converged saddles that lead to the products, and those were at most 0.5 eV lower.", "As a test of the program alone, VASP made r²SCAN+rVV10 single points on the same structures for 1099 steps of smaller fragments without spin. Its barriers differed from our DFT code's by a mean 0.004 eV (0.6% of their mean size), and by at most 0.03."], "outcome": "The top is a saddle that was converged on DFT's forces, with a negative curvature along its mode. DFT relaxations from its two sides gave the structures before and after it. Those could stop at 0.05 eV/Å, so either may be a shelf and no true minimum.", "top_above_the_reactants_eV": {"rev-vdW-DF2": 0.17, "r²SCAN+rVV10": 0.13, "optB88-vdW": 0.21, "RPBE": 0.27, "range": "0.14 eV, 72% of their mean size (0.08 eV without RPBE)"}, "top_above_the_free_molecule_eV": {"rev-vdW-DF2": -2.4, "r²SCAN+rVV10": -2.68, "optB88-vdW": -2.46, "RPBE": 0.1, "range": "2.78 eV, 146% of their mean size (0.28 eV without RPBE)", "signs": "differ, but only by RPBE's"}, "reaction_energy_eV": {"rev-vdW-DF2": -1.14, "r²SCAN+rVV10": -1.2, "optB88-vdW": -1.04, "RPBE": -1.29, "range": "0.25 eV, 21% of their mean size (0.16 eV without RPBE)", "signs": "agree"}, "rates": {"about": "By transition-state theory, at kT/h over the highest in free energy of the top and the two sides, with no tunnelling, diffusion or count of equivalent paths. Where two fragments meet, a constant is per site, and is to be multiplied by both coverages. The adsorbate's atoms vibrate harmonically on a rigid slab, with imaginary modes and those under 50 cm⁻¹ raised to that, which understates the entropy of what is loosely bound.", "°C": [200, 300, 400], "forward": {"rev-vdW-DF2_zero_point_change_to_the_top_eV": -0.03, "rev-vdW-DF2_prefactor_over_the_top_at_300_°C_per_s": "3.7e+12", "log10_rate_constant_per_s": {"rev-vdW-DF2": [11.1, 11.4, 11.6], "r²SCAN+rVV10": [11.5, 11.7, 11.9], "optB88-vdW": [10.6, 11.0, 11.3], "RPBE": [10.0, 10.5, 10.8], "range": [1.5, 1.2, 1.1], "range_without_RPBE": [0.9, 0.7, 0.6]}}, "backward": {"rev-vdW-DF2_zero_point_change_to_the_top_eV": 0.01, "rev-vdW-DF2_prefactor_over_the_top_at_300_°C_per_s": "1.0e+12", "log10_rate_constant_per_s": {"rev-vdW-DF2": [-1.9, 0.5, 2.2], "r²SCAN+rVV10": [-2.3, 0.2, 1.9], "optB88-vdW": [-1.4, 0.9, 2.5], "RPBE": [-4.7, -1.8, 0.2], "range": [3.3, 2.7, 2.3], "range_without_RPBE": [0.9, 0.7, 0.6]}}, "from_the_gas": {"about": "Of an ideal gas that is trapped at every collision, and then either leaves or takes this step, on 15 sites a nm².", "collisions_per_site_and_s_at_10_Pa": [4900.0, 4500.0, 4100.0], "log10_chance_per_collision": {"rev-vdW-DF2": [0.0, 0.0, 0.0], "r²SCAN+rVV10": [0.0, 0.0, 0.0], "optB88-vdW": [0.0, 0.0, 0.0], "RPBE": [-12.9, -12.5, -12.1], "range": [12.9, 12.5, 12.1], "range_without_RPBE": [0.0, 0.0, 0.0]}}}, "in_rev-vdW-DF2": {"apart": {"Zr(N(CH3)2)4*": "Zr to 4 Al and 1 Zr; N to 1 Al (×2)", "Zr(N(CH3)2)3*": "Zr to 4 Al and 1 Zr; N to 1 Al (×2)", "N(CH3)2*": "N to 2 Al"}, "along_the_path": {"before": {"eV_against_the_top_on_the_structures_mesh": -0.09, "parting_Zr1–N33_Å": 2.48, "bonded": "Zr to 4 Al and 1 Zr; N to 1 Al (×3)"}, "top": {"eV_against_the_top_on_the_structures_mesh": 0.0, "parting_Zr1–N33_Å": 3.24, "bonded": "Zr to 4 Al and 1 Zr; N to 1 Al (×3)"}, "after": {"eV_against_the_top_on_the_structures_mesh": -0.79, "parting_Zr1–N33_Å": 4.26, "bonded": "Zr to 4 Al and 1 Zr; N to 1 Al (×2); N to 2 Al"}}, "at_the_top": {"bonds_to_the_slab_Å": {"Zr1–Al(s)": [3.07, 3.07, 3.23, 3.36], "Zr1–Zr(s)": [3.18], "N6–Al(s)": [2.06], "N24–Al(s)": [2.01], "N33–Al(s)": [1.9]}, "own_bonds_Å": {"Zr1–N6": 2.26, "C2–N6": 1.48, "N6–C7": 1.48, "Zr1–N15": 2.04, "C11–N15": 1.45, "Zr1–C16": 2.73, "N15–C16": 1.45, "Zr1–N24": 2.29, "C20–N24": 1.48, "N24–C25": 1.48, "C29–N33": 1.46, "N33–C34": 1.45}, "bader_charge_e": -1.16, "bader_charges_e": {"Zr1": 1.74, "C2": 0.27, "N6": -1.35, "C7": 0.29, "C11": 0.35, "N15": -1.14, "C16": 0.31, "C20": 0.3, "N24": -1.36, "C25": 0.3, "C29": 0.31, "N33": -1.36, "C34": 0.32}, "work_function_eV": {"clean": 4.21, "with_it": 3.44}, "d_band_centre_of_the_bonded_atoms_when_clean_eV": 1.24, "largest_move_of_a_slab_atom_Å": 0.22, "wavenumbers_cm-1": "43i 54 62 67 77 81 87 115 125 129 152 164 179 187 194 202 209 215 221 229 239 242 256 265 270 278 286 298 309 321 335 346 390 401 421 480 495 499 514 882 890 900 920 1012 1016 1034 1043 1050 1064 1066 1069 1077 1090 1104 1108 1117 1122 1124 1147 1189 1195 1212 1229 1376 1377 1379 1385 1387 1397 1401 1406 1407 1408 1414 1416 1424 1426 1427 1431 1434 1440 1444 1449 1452 1456 1458 1467 2707 2822 2840 2856 2864 2872 2878 2879 2880 2883 2884 2896 2897 2905 2926 2928 2940 2967 2980 2985 2996 3014 3019 3133", "structure_Å": "Zr1 0.00 0.00 1.74; C2 -2.98 0.32 2.56; H3 -2.96 1.16 1.86; H4 -2.71 0.67 3.58; H5 -4.03 -0.04 2.61; N6 -2.09 -0.77 2.12; C7 -2.34 -1.92 3.02; H8 -3.39 -2.24 2.94; H9 -1.70 -2.76 2.75; H10 -2.15 -1.65 4.07; C11 2.94 -0.03 3.31; H12 3.17 0.84 3.96; H13 3.36 -0.92 3.80; H14 3.46 0.12 2.35; N15 1.51 -0.15 3.10; C16 0.78 -0.35 4.34; H17 0.96 0.46 5.07; H18 -0.32 -0.37 4.16; H19 1.02 -1.32 4.83; C20 1.31 2.80 2.45; H21 1.38 3.89 2.29; H22 2.18 2.34 1.96; H23 1.37 2.59 3.53; N24 0.03 2.29 1.89; C25 -1.04 3.01 2.59; H26 -0.86 4.10 2.53; H27 -2.02 2.82 2.14; H28 -1.09 2.73 3.66; C29 -0.04 -4.34 2.56; H30 -0.14 -4.21 3.65; H31 0.55 -5.26 2.39; H32 -1.04 -4.52 2.13; N33 0.59 -3.18 1.94; C34 1.95 -3.08 2.45; H35 2.52 -2.28 1.96; H36 2.52 -4.04 2.30; H37 1.97 -2.91 3.54; Zr(s) 0.08 -0.31 -1.42; Al(s) -2.26 -1.31 0.14; Al(s) 0.15 -2.80 0.13; Al(s) 0.00 2.44 -0.12; Al(s) 2.49 0.83 -0.36"}}, "notes": ["Whatever has over nine atoms other than H is in a wider cell than the rest. Each energy is taken against its own cell's clean slab."], "run_times": ["a search for a fragment's poses with the learned potential PET-MAD (177 atoms): 3,197 s on 16 vCPUs (Intel Xeon).", "a search for a step's saddles with the learned potential PET-MAD (177 atoms): 2,551 s on 16 vCPUs (AMD EPYC).", "rev-vdW-DF2 search for a saddle and its ends in our DFT code, with the learned potential PET-MAD choosing the steps (177 atoms): 1,786 s on 16 vCPUs (AMD EPYC).", "rev-vdW-DF2 relaxation of a slab in our DFT code (140 atoms): 65 s on 16 vCPUs (AMD EPYC).", "rev-vdW-DF2 single point on a slab in our DFT code, with a search for lower electronic states, 3 runs (140 to 177 atoms): 54 to 588 s each on 16 vCPUs (AMD EPYC, Intel Xeon).", "r²SCAN+rVV10 single point on a slab in our DFT code, with a search for lower electronic states, 2 runs (140 to 177 atoms): 227 to 318 s each on 16 vCPUs (Intel Xeon).", "optB88-vdW single point on a slab in our DFT code, with a search for lower electronic states, 2 runs (140 to 177 atoms): 87 to 144 s each on 16 vCPUs (Intel Xeon).", "RPBE single point on a slab in our DFT code, with a search for lower electronic states, 2 runs (140 to 177 atoms): 33 to 103 s each on 16 vCPUs (AMD EPYC, Intel Xeon).", "searches for saddles and their ends with a learned potential, and not DFT (177 atoms): 59 s on one shared H100.", "rev-vdW-DF2 force constants of an adsorbate by finite differences in our DFT code, 7 runs (177 atoms): 1,079 to 3,137 s each on 16 vCPUs (AMD EPYC, Intel Xeon)."]}